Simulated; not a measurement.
{"subject": "Diffusion of one Al adatom on Ni(111) under 1.5% of biaxial tension", "series": ["Adatoms on Ni(111) under 1.5% of biaxial tension, in which the adatom changes", "Al adatoms on Ni(111), under strain, in which the biaxial strain changes"], "substrate": "The cell has Ni₆₄ and one adatom, in 10.20 × 10.20 Å at 60°, and is 22.0 Å high. It was cut from the fcc crystal (a = 3.554 Å in RPBE), with close-packed rows along x, and its lowest 32 atoms are held. In RPBE the slab's moments of over 0.3 μB are all parallel. The clean slab was relaxed in each semilocal method, also from one random shake, which found nothing lower by over 0.02 eV. No other reconstruction was tried, whatever the real face does.", "method": {"RPBE": "Plane-wave PAW in the DFT code, with a cutoff of 420 eV (the middle of a smooth one), 3 × 3 k-points centred on Γ, Gaussian smearing of 0.15 eV extrapolated to zero, and a dipole correction. Spin is collinear, with a free moment. Each site and saddle is converged to 0.03 eV/Å on DFT's own forces, and each saddle's DFT curvature along its path is negative or nearly zero, unless a doubt says otherwise. Forces had an SCF tolerance of 1e-6 eV an atom, which is looser than the default. Each energy had the default, and the program's search for lower electronic states. In a magnetic slab that search keeps the order of the slab's moments.", "r²SCAN+rVV10": "Converged in the same way at its own lattice constant (-2.5%), with a cutoff of 510 eV. Its points began at RPBE's, and it had no search of its own for other sites or paths.", "search": "The learned potential PET-OMat-S v1.0.0, corrected to this case's 9 RPBE points, proposed the structures. From 6 unlike places it found 2 sites and traced 1 path between sites, and 4 exchanges with one surface atom, of which DFT followed the lowest if it came within about 0.6 eV of the hops. Every energy here is DFT's, but which sites a saddle joins, and the stability of each point in other directions, rest on that corrected potential. An exchange that DFT didn't follow can still end far below the adatom's lowest site.", "left_out": "The energies have no zero-point or thermal part, and no spin–orbit coupling. The cell is neutral, and the surface has no defects but those named."}, "known_errors": ["No measurement on a strained, capped, alloyed or partly covered metal was compared. Against 87 measured barriers on flat faces, mostly of metals, r²SCAN+rVV10's median error is 26% (0.08 eV), more often too high than too low, which misses our mark of 20%. Between cases that share an adatom or a substrate and differ by over 0.1 eV, it has the right order in 169 of 186 pairs, with a mean error of 47% of the mean difference. The measurements have errors too, and those of different laboratories sometimes differ severalfold. On the 67 that all three have, the median errors are 25% in r²SCAN+rVV10, 26% in PBEsol and 19% in RPBE.", "Against 26 measured adsorption energies of metal atoms, nearly all on metals, r²SCAN+rVV10's median error is 26% (0.53 eV; always guessing the measured median gives 15%), and it binds too strongly in 21. That misses our mark of 10%.", "A harder search from other starts, begun on another potential, was made for 24 random cases of this sort. It changed none of 31 barriers by over 0.03 eV, and 2 more had a value in only one of the searches. Rearranged structures are only met by chance, and it met one over 0.1 eV below the usual search's lowest in 1 of those cases. In one its lowest site was 1.6 eV (20%) higher.", "In 15 random cases on flat metals, two more layers with a finer k-mesh and more vacuum changed barriers by a mean of 0.01 eV (2% of their mean size) and at most 0.03 eV, and adsorption energies by a mean of 0.04 eV (1% or less of their mean size) and at most 0.14 eV. In 1 case the larger cell gave no barrier. In one more the two cells' lowest sites were unlike structures, 2.8 eV apart.", "In 11 random cases on flat metals, a wider cell changed barriers by a mean of 0.01 eV (3% of their mean size) and at most 0.07 eV, and adsorption energies by a mean of 0.04 eV (1% of their mean size) and at most 0.11 eV. In one more the two cells' lowest sites were unlike structures, 1.1 eV apart."], "meanings": "An adsorption energy is from the clean slab and the free atom, and is negative where the atom binds. A barrier for hopping is the highest saddle on the lowest route that was found from the adatom's lowest site to a copy of it, less that site's energy. A structure counts as rearranged, and not as a site, if an atom of the slab has left its place, or if the adatom lies over 2 Å below where it would touch the slab from above (by covalent radii).", "energies_eV": {"barrier for hopping, in the easiest direction": {"RPBE": 0.079, "r²SCAN+rVV10": 0.09}, "adsorption energy": {"RPBE": -3.511, "r²SCAN+rVV10": -4.177}}, "rates_per_second": {"about": "At 25, 100, 250 and 400 °C, for crossing one copy of that saddle from the site that its barrier counts from, by transition-state theory with no tunnelling or recrossing. Every method takes RPBE's prefactors, which treat the adatom alone, on a held slab, as a quantum harmonic oscillator. The prefactors haven't been checked against measurements, and an error of 0.1 eV in a barrier changes a rate 49-fold at 25 °C and 5.6-fold at 400 °C.", "hopping, in the easiest direction": {"prefactor": "3.0e12, 3.0e12, 3.0e12, 3.0e12 (from vibrations of 4.0, 4.1 and 8.0 THz at the site, and 5.4 and 8.1 THz across the saddle)", "RPBE": "1.4e11, 2.6e11, 5.2e11, 7.7e11", "r²SCAN+rVV10": "9.1e10, 1.8e11, 4.1e11, 6.4e11"}}, "routes_in_RPBE": {"barrier for hopping, in the easiest direction": "Routes of this height span the whole plane. On the corrected potential one of them has 2 moves, of 1.5 and 1.5 Å, and advances by (1.3, 2.2) Å."}, "sites_and_saddles_in_RPBE": {"lowest site": {"place": "an hcp hollow (above an atom of the second layer)", "nearest_neighbours_A": "3 Ni at 2.36", "height_over_the_clean_slab's_outermost_atom_A": 1.8, "most_displaced_atom_of_the_slab": "Ni, by 0.06 Å", "adatom's_Bader_charge_e": 0.96, "adatom's_Hirshfeld_moment_muB_along_the_top_layer's": -0.07, "change_in_the_work_function_eV": -0.33, "atoms_around_the_adatom_A": "Al 0.00 0.00 0.00; Ni 1.32 0.76 -1.80; Ni -1.33 0.76 -1.80; Ni 0.00 -1.53 -1.80; Ni 0.00 2.94 -1.78; Ni 2.54 -1.47 -1.78; Ni -2.55 -1.48 -1.78; Ni 0.00 0.00 -3.82"}, "saddle of the hop": {"energy_over_the_lowest_site_eV": 0.079, "place": "a bridge", "nearest_neighbours_A": "2 Ni at 2.30, 1 Ni at 2.71", "height_over_the_clean_slab's_outermost_atom_A": 1.81, "most_displaced_atom_of_the_slab": "Ni, by 0.10 Å", "adatom's_Bader_charge_e": 0.91, "adatom's_Hirshfeld_moment_muB_along_the_top_layer's": -0.08, "change_in_the_work_function_eV": -0.31, "adatom's_rough_share_of_the_motion_along_the_path": 0.97, "atoms_around_the_adatom_A": "Al 0.00 0.00 0.00; Ni -1.37 -0.07 -1.85; Ni 1.37 -0.07 -1.85; Ni 0.00 2.07 -1.74; Ni 0.00 -2.24 -1.74; Ni 2.56 2.14 -1.80; Ni -2.57 2.14 -1.80; Ni 2.56 -2.29 -1.81; Ni -2.57 -2.29 -1.81; Ni 0.00 -0.81 -3.83"}, "other site 1": {"energy_over_the_lowest_site_eV": 0.031, "place": "an fcc hollow (above no atom of the second layer)", "nearest_neighbours_A": "3 Ni at 2.37", "height_over_the_clean_slab's_outermost_atom_A": 1.85, "most_displaced_atom_of_the_slab": "Ni, by 0.03 Å", "adatom's_Bader_charge_e": 0.94, "adatom's_Hirshfeld_moment_muB_along_the_top_layer's": -0.08, "change_in_the_work_function_eV": -0.32, "atoms_around_the_adatom_A": "Al 0.00 0.00 0.00; Ni 0.00 1.50 -1.83; Ni 1.30 -0.75 -1.83; Ni -1.30 -0.75 -1.83; Ni 2.55 1.47 -1.82; Ni -2.55 1.47 -1.82; Ni 0.00 -2.95 -1.82; Ni 1.27 0.73 -3.85; Ni -1.27 0.73 -3.85; Ni 0.00 -1.47 -3.85"}}, "clean_surface": {"work_function_eV": {"RPBE": 4.81, "r²SCAN+rVV10": 4.9}, "top_layer's_d_band_centre_from_the_Fermi_level_eV": {"RPBE": {"Ni": -1.37}}, "largest_Hirshfeld_moment_of_an_atom_muB": {"RPBE": 0.71, "r²SCAN+rVV10": 0.85}}, "free_atom": {"moment_muB": {"RPBE": 1.0, "r²SCAN+rVV10": 1.0}}, "run_times": ["r²SCAN+rVV10 relaxation of a bulk metal in the DFT code (1 atoms): 9 s on 8 vCPUs (AMD EPYC).", "r²SCAN+rVV10 relaxation of a clean slab (64 atoms): 590 s on 16 vCPUs (AMD EPYC).", "RPBE relaxation of a bulk metal in the DFT code (1 atoms): 8 s on 8 vCPUs (AMD EPYC).", "RPBE relaxation of a clean slab, 2 runs (64 atoms): 48 to 397 s each on 16 vCPUs (AMD EPYC, Intel Xeon).", "search for sites and paths on the learned potential PET-OMat-S v1.0.0 (65 atoms): 73 s on 8 vCPUs (AMD EPYC).", "RPBE single points that steer the search in the DFT code, 3 runs (65 atoms): 12 to 14 s each on one H100.", "search for sites and paths on the learned potential PET-OMat-S v1.0.0, corrected to the DFT points so far, 2 runs (65 atoms): 78 to 162 s each on 8 vCPUs (Intel Xeon).", "RPBE points that settle a minimum, and its search for lower states, in the DFT code, 2 runs (65 atoms): 23 to 25 s each on one H100.", "RPBE points that settle a saddle, and its search for lower states, in the DFT code (65 atoms): 27 s on one H100.", "RPBE single point of a clean slab, with the search for lower states, in the DFT code (64 atoms): 233 s on 16 vCPUs (Intel Xeon).", "RPBE states of a free atom in the DFT code (1 atoms): 41 s on 8 vCPUs (AMD EPYC).", "RPBE single points for the adatom's vibrations in the DFT code, 2 runs (65 atoms): 25 s each on one H100.", "r²SCAN+rVV10 single point of a clean slab, with the search for lower states, in the DFT code (64 atoms): 931 s on 16 vCPUs (Intel Xeon).", "r²SCAN+rVV10 states of a free atom in the DFT code (1 atoms): 249 s on 8 vCPUs (AMD EPYC).", "r²SCAN+rVV10 points that settle a minimum, and its search for lower states, in the DFT code, 2 runs (65 atoms): 39 to 40 s each on one H100.", "r²SCAN+rVV10 points that settle a saddle, and its search for lower states, in the DFT code (65 atoms): 43 s on one H100."]}